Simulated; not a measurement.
{"formula": "Na2Pb2OsO6", "space_group": "C2/m", "property": "relaxed structure and formation energy", "method": {"name": "r²SCAN", "program": "dft", "known_error": "On oxides and halides in our tests, it missed measured formation enthalpies by 0.07 eV per atom and volumes by 1% on average. Its competing phases and elements may have used any of our builds. Put on one zero, their energies agreed within 0.13 meV per atom in nine of ten, but about one magnetic run in fifty ended in another state."}, "notes": ["A learned potential took the relaxation's first steps, and DFT finished it. No distortion of lower symmetry was looked for, except any that an order of spins or orbitals brings, so the crystal may be unstable against one.", "The values with spin–orbit coupling rest on a further run, with no atom moved and the spins started along c. All the others leave it out. In our tests on four compounds of Pb, formation energies lay 0.12 eV per atom below measured enthalpies on average without the coupling, and 0.03 below with it.", "The hull is built from a list of measured and predicted phases of these elements, in the same method. Most of those were relaxed by a learned potential and then loosely by DFT, which in a few left the potential's cell as it was.", "In our tests the cohesive energies of 22 transition metals missed by 0.4 eV per atom on average, and a compound carries its elements' errors in proportion.", "Without spin–orbit coupling, which lowers free atoms of Tl, Pb, Bi and Po, the cohesive energy is too high.", "The states at the Fermi level are averaged over about 0.1 eV.", "A label such as O1 counts that element's sites, in the structure's order.", "The formation energy is relative to bcc Na, fcc Pb, hcp Os and O₂ molecules.", "Our list of phases has no other structure of this formula, so none was compared.", "Without a U, r²SCAN can turn an insulating oxide or halide with moments into a metal.", "The magnetic orders were compared without spin–orbit coupling, which is strong on Os, and can change which is lowest.", "r²SCAN can give a metal moments that are too large, or that the real one lacks, and can choose the wrong order."], "structure": {"cell": {"a": 6.22, "b": 10.039, "c": 5.771, "beta": 105.23}, "sites": [["Na", "4g", 0, 0.1481, 0], ["Pb", "4h", 0, 0.3381, 0.5], ["Os", "2c", 0, 0, 0.5], ["O", "4i", 0.1945, 0, 0.2903], ["O", "8j", 0.1817, 0.1426, 0.6901]], "relaxed_in": "r²SCAN", "before_relaxation": {"source": "a calculated one from the Alexandria database", "space_group": "C2/m", "cell": {"a": 6.235, "b": 10.233, "c": 5.867, "beta": 104.65}, "sites": [["Na", "4g", 0, 0.1446, 0], ["Pb", "4h", 0, 0.3374, 0.5], ["Os", "2c", 0, 0, 0.5], ["O", "4i", 0.2022, 0, 0.294], ["O", "8j", 0.1804, 0.1412, 0.6896]]}}, "values": {"formation_energy_eV_per_atom": -1.32, "energy_above_hull_meV_per_atom": 107, "cohesive_energy_eV_per_atom": 4.32, "band_gap_eV": 0.0, "states_at_fermi_level_per_eV_per_atom": 0.13, "unenhanced_sommerfeld_coefficient_mJ_per_K2_per_mol_of_atoms": 0.31, "density_g_per_cm3": 7.13, "volume_Å3_per_atom": 15.8, "magnetic_order": "ferromagnetic", "kind_of_order_is_decided_in_this_method": true, "net_moment_μB_per_formula_unit": 2.0, "formation_energy_with_spin_orbit_eV_per_atom": -1.271, "band_gap_with_spin_orbit_eV": 0.0, "states_at_fermi_level_with_spin_orbit_per_eV_per_atom": 0.14, "dimensions_of_bonding": 3, "is_polar": false, "nearest_neighbours_Å": {"Os–O": 1.92, "Na–O": 2.33, "Pb–O": 2.38}, "neighbours": {"Na": "6 O (2 at 2.33, 2 at 2.35 and 2 at 3.11 Å) and 1 Na at 2.97 Å", "Pb": "6 O (2 at 2.38, 2 at 2.51 and 2 at 2.55 Å)", "Os": "6 O (2 at 1.92 and 4 at 1.97 Å) [OsO₆ octahedron, angles 87 to 93°]", "O1": "1 Os at 1.92 Å, 2 Na at 2.33 Å and 2 Pb at 2.55 Å", "O2": "1 Os at 1.97 Å, 2 Na at 2.35 and 3.11 Å and 2 Pb at 2.38 and 2.51 Å"}, "shortest_distances_of_other_pairs_Å": {"Na–Os": 3.25, "Pb–Pb": 3.25, "Pb–Os": 3.39, "Na–Pb": 3.46}, "lowest_mixture_of_other_formulas": [{"formula": "Na2OsO4", "space_group": "Pba2", "share_of_atoms": 0.636, "formation_energy_eV_per_atom": -1.529, "structure_is_by_analogy": true}, {"formula": "PbO", "space_group": "P4/nmm", "share_of_atoms": 0.364, "formation_energy_eV_per_atom": -1.248, "structure_is_from": "the Materials Project"}], "energy_above_that_mixture_meV_per_atom": 107}, "notes_on_the_results": {"notes": ["Through its 6 O, Na shares edges with 3 Na, 4 Pb and 2 Os, and corners with 4 Pb and 2 Os. Through its 6 O, Pb shares edges with 4 Na, 3 Pb and 3 Os, and corners with 4 Na. Through its 6 O, Os shares edges with 4 Na and 6 Pb, and corners with 4 Na.", "It has no gap, as the valence and conduction bands overlap, by at least 0.41 eV.", "With spin–orbit coupling it has no gap, as the valence and conduction bands, of both spins together, overlap by at least 0.40 eV. Without it there is none, as they overlap by at least 0.41 eV. The two overlaps come from different k-points, so a change in them needn't all be the coupling's."]}, "run_times": {"relaxation_and_ground_state": ["The learned potential PET-MAD, first guess at the structure, which DFT may not use (11 atoms): 14 s on 4 vCPUs (AMD EPYC).", "r²SCAN single point, 8 runs (11 atoms): from 14 s (5×5×5 k-mesh, light settings) to 29 s (108 k-points, spin-polarised, light settings) on 4 vCPUs (Intel Xeon), summing to 2.8 min.", "r²SCAN single point, 10 runs (spin-polarised): from 10 s (22 atoms, 72 k-points, light settings) to 2.3 min (44 atoms, 160 k-points) on 16 vCPUs (Intel Xeon), summing to 5.0 min.", "r²SCAN relaxation, 2 runs (spin-polarised, 6 steps): 28 s (11 atoms, 240 k-points) and 63 s (44 atoms, 60 k-points) on 16 vCPUs (Intel Xeon).", "r²SCAN single point with band energies, 3 runs (11 atoms, 640 k-points, spin-polarised): from 24 s (bands at 33 k-points) to 38 s (bands at 432 k-points) on 16 vCPUs (Intel Xeon), summing to 92 s.", "r²SCAN single point with density of states (11 atoms, 5×5×5 k-mesh, 10×10×10 k-mesh for the density of states, spin-polarised): 20 s on 16 vCPUs (Intel Xeon).", "r²SCAN+SOC single point with density of states (11 atoms, 5×5×5 k-mesh, 10×10×10 k-mesh for the density of states): 84 s on 16 vCPUs (Intel Xeon).", "r²SCAN+SOC single point with band energies (11 atoms, 5×5×5 k-mesh, bands at 15 k-points): 34 s on 16 vCPUs (Intel Xeon).", "Together these used 3.0 vCPU-hours."]}}